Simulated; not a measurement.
{"formula": "La4Rh2Pd", "space_group": "I-42d", "property": "Bader charges", "method": {"name": "r²SCAN, with Bader's analysis of the density", "program": "our DFT code", "known_error": "In our tests on over 100 crystals, our DFT code's and VASP's mean charges of an element differed by 0.01 e in the median, and by about 0.3 e at most, in perchlorates, where our DFT code's match a calculation with all the electrons."}, "notes": ["A Bader charge is not an oxidation state: in a salt it's usually smaller, and in an alloy it also counts how the atoms share the space.", "Our own script averages the atoms' charges, and gives any maximum of the density on a bond between two like atoms of a non-metal or metalloid to those atoms.", "Electrons between the atoms, as in an electride, count as an atom's unless the density has a maximum there."], "structure": {"cell": {"a": 9.144, "c": 8.906}, "sites": [["La", "16e", 0.0553, 0.193, 0.3273], ["Rh", "8d", 0.3686, 0.25, 0.125], ["Pd", "4a", 0, 0, 0]], "relaxed_in": "r²SCAN", "starting_structure": "a calculated one from the Alexandria database"}, "values": {"mean_charges_e": {"La": 1.25, "Rh": -1.74, "Pd": -1.51}, "mean_basin_volumes_Å3": {"La": 23.9, "Rh": 30.2, "Pd": 30.1}}, "ground_state": {"method": "r²SCAN", "program": "our DFT code", "energy_above_hull_meV_per_atom": 0, "magnetic_order": "none"}, "run_times": {"this_property": ["Our DFT code, r²SCAN single point with Bader charges (14 atoms, 256 k-points): 57 s on 4 vCPUs (AMD EPYC)."]}}